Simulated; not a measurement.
{"formula": "FePt5P", "space_group": "P4/mmm", "property": "relaxed structure and formation energy", "method": {"name": "r²SCAN", "program": "our DFT code", "known_error": "On magnetic metals in our tests, it missed measured formation enthalpies by 0.08 eV per atom and volumes by 2% on average. Its competing phases and elements may have used any of our builds. Put on one zero, their energies agreed within 0.13 meV per atom in nine of ten, but about one magnetic run in fifty ended in another state."}, "notes": ["A learned potential took the relaxation's first steps, and DFT finished it. No distortion of lower symmetry was looked for, except any that an order of spins or orbitals brings, so the crystal may be unstable against one.", "The values with spin–orbit coupling rest on a further run, with no atom moved and the spins started along c. All the others leave it out. In our tests on six compounds, our DFT code and VASP differed by 0.01 eV per atom on average in the coupling's effect on the formation energy.", "The hull is built from a list of measured and predicted phases of these elements, in the same method. Most of those were relaxed by a learned potential and then loosely by DFT, which in a few left the potential's cell as it was.", "In our tests the cohesive energies of 22 transition metals missed by 0.4 eV per atom on average, and a compound carries its elements' errors in proportion.", "The states at the Fermi level are averaged over about 0.1 eV.", "A label such as Pt1 counts that element's sites, in the structure's order.", "Our list of phases has no other structure of this formula, so none was compared.", "r²SCAN puts the magnetic metals Cr, Fe and Co too low in energy beside many of their compounds, so one that has been made can seem unstable, most of all where that element is among its competing phases. In our tests, the formation energies of CoSb, Co₂P, Zr₂Co, HfCo₂, FeGe, FeSi and Cr₃Si lay about 0.1 to 0.2 eV per atom above measured ones, but those of Pt's alloys with Cr or Fe (CrPt₃, FePt, FePt₃ and Fe₃Pt) lay about as far below.", "r²SCAN can give a metal moments that are too large, or that the real one lacks, and can choose the wrong order."], "values": {"formation_energy_eV_per_atom": -0.403, "energy_above_hull_meV_per_atom": 0, "cohesive_energy_eV_per_atom": 5.61, "band_gap_eV": 0.0, "states_at_fermi_level_per_eV_per_atom": 0.27, "unenhanced_sommerfeld_coefficient_mJ_per_K2_per_mol_of_atoms": 0.64, "density_g_per_cm3": 16.86, "volume_Å3_per_atom": 14.95, "magnetic_order": "antiferromagnetic", "kind_of_order_is_decided_in_this_method": true, "net_moment_μB_per_formula_unit": 0.0, "formation_energy_with_spin_orbit_eV_per_atom": -0.37, "band_gap_with_spin_orbit_eV": 0.0, "states_at_fermi_level_with_spin_orbit_per_eV_per_atom": 0.25, "dimensions_of_bonding": 3, "is_polar": false, "nearest_neighbours_Å": {"Pt–P": 2.44, "Fe–Pt": 2.76}, "neighbours": {"Fe": "12 Pt (4 at 2.76 and 8 at 2.78 Å) [cuboctahedron]", "Pt1": "4 Fe at 2.76 Å and 8 Pt at 2.78 Å [cuboctahedron]", "Pt2": "2 P at 2.44 Å (107° apart), 7 Pt (4 at 2.76, 2 at 2.78 and 1 at 2.91 Å) and 2 Fe at 2.78 Å", "P": "8 Pt at 2.44 Å [PPt₈ cube]"}, "shortest_distances_of_other_pairs_Å": {"Fe–Fe": 3.91}, "lowest_mixture_of_other_formulas": [{"formula": "FePt3", "space_group": "Pm-3m", "share_of_atoms": 0.571, "formation_energy_eV_per_atom": -0.297, "structure_is_from": "the Materials Project"}, {"formula": "Pt5P2", "space_group": "C2/c", "share_of_atoms": 0.375, "formation_energy_eV_per_atom": -0.445, "structure_is_from": "the Materials Project"}, {"formula": "PtP2", "space_group": "Pa-3", "share_of_atoms": 0.054, "formation_energy_eV_per_atom": -0.794, "structure_is_from": "the Materials Project"}], "energy_above_that_mixture_meV_per_atom": -24}, "structure": {"cell": {"a": 3.907, "c": 6.854}, "sites": [["Fe", "1a", 0, 0, 0], ["Pt", "1c", 0.5, 0.5, 0], ["Pt", "4i", 0, 0.5, 0.2879], ["P", "1d", 0.5, 0.5, 0.5]], "relaxed_in": "r²SCAN", "before_relaxation": {"source": "a calculated one, made by putting other elements into a structure from the Materials Project or the Crystallography Open Database and relaxing it with the learned potential PET-OMat", "space_group": "P4/mmm", "cell": {"a": 3.922, "c": 6.94}, "sites": [["Fe", "1a", 0, 0, 0], ["Pt", "1c", 0.5, 0.5, 0], ["Pt", "4i", 0, 0.5, 0.2872], ["P", "1d", 0.5, 0.5, 0.5]]}}, "notes_on_the_results": {"notes": ["The formation energy is relative to ferromagnetic bcc Fe, fcc Pt and black P (measured enthalpies usually start from red P or else from white P, which lies higher).", "The relaxed crystal is itself among the listed phases, one from OQMD.", "Its electrons could fill whole bands, but these overlap the next by at least 0.73 eV."]}, "run_times": {"relaxation_and_ground_state": ["Our DFT code, r²SCAN single point, 10 runs: from 7 s (7 atoms, 96 k-points, spin-polarised) to 29 s (7 atoms, 810 k-points, spin-polarised) on 4 vCPUs (AMD EPYC), summing to 2.3 min.", "Our DFT code, r²SCAN single point, 4 runs (14 atoms, spin-polarised): from 11 s (216 k-points, light settings) to 24 s (480 k-points) on 16 vCPUs (AMD EPYC), summing to 62 s.", "Our DFT code, r²SCAN relaxation, 2 runs (spin-polarised): 12 s (7 atoms, 384 k-points, 5 steps) and 22 s (14 atoms, 192 k-points, 4 steps) on 16 vCPUs (AMD EPYC).", "Our DFT code, r²SCAN single point with band energies (14 atoms, 480 k-points, bands at 197 k-points, spin-polarised): 47 s on 16 vCPUs (AMD EPYC).", "Our DFT code, r²SCAN single point with density of states (14 atoms, 96 k-points, 768-point k-mesh for the density of states, spin-polarised): 24 s on 16 vCPUs (AMD EPYC).", "Our DFT code, r²SCAN+SOC single point with density of states (14 atoms, 96 k-points, 768-point k-mesh for the density of states): 68 s on 16 vCPUs (AMD EPYC).", "Together these used 72 vCPU-minutes."]}}